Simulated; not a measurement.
{"formula": "Cd4P2I3", "space_group": "Pbca", "property": "relaxed structure and ground state", "method": {"name": "LDA", "program": "dft", "in_general": "The crystal is relaxed with density functional theory in a plane-wave PAW code, using LDA, the local density approximation, with spin. DFT starts from a learned potential's guess (PET-MAD or PET-OMat) where that lies near the starting structure, and from the starting structure too where the guess goes far. A few collinear magnetic orders are tried wherever a moment survives, and the relaxation keeps the starting symmetry unless such an order lowers it. All this is at 0 K, for perfectly ordered crystals, without zero-point energy, spin–orbit coupling, a Hubbard U or long-range dispersion forces.", "caveats": ["Spin–orbit coupling, which is left out, may narrow this gap. In our tests on 207 iodides, pooled over methods from PBE and r²SCAN to hybrids and G₀W₀, it took 0.2 eV off the gap in the median, and up to 0.5.", "Its PAW files were made for PBE, and in tests two programs' LDA formation energies typically differed by 0.01 eV per atom, and by 0.02 in oxides."]}, "values": {"volume_Å3_per_atom": 27.19, "density_g_per_cm3": 6.05, "formation_energy_eV_per_atom": -0.309, "band_gap_eV": 1.55, "least_direct_gap_eV": 1.57, "magnetic_order": "none"}, "structure": {"cell": {"a": 12.315, "b": 12.791, "c": 12.429}, "sites": [["Cd", "8c", 0.0431, 0.2126, 0.0698], ["Cd", "8c", 0.0883, 0.0653, 0.7922], ["Cd", "8c", 0.0948, 0.5144, 0.928], ["Cd", "8c", 0.2039, 0.587, 0.578], ["P", "8c", 0.0542, 0.5465, 0.4505], ["P", "8c", 0.0942, 0.1045, 0.597], ["I", "8c", 0.0642, 0.7448, 0.675], ["I", "8c", 0.1855, 0.0797, 0.245], ["I", "8c", 0.2472, 0.6804, 0.929]], "relaxed_in": "LDA", "starting_structure": "a measured one from the Crystallography Open Database", "before_relaxation": {"space_group": "Pbca", "cell": {"a": 12.654, "b": 12.89, "c": 12.725}, "sites": [["Cd", "8c", 0.041, 0.2146, 0.0735], ["Cd", "8c", 0.0881, 0.0579, 0.7902], ["Cd", "8c", 0.0947, 0.5178, 0.9304], ["Cd", "8c", 0.2032, 0.5928, 0.5745], ["P", "8c", 0.0531, 0.5476, 0.452], ["P", "8c", 0.0964, 0.102, 0.5982], ["I", "8c", 0.0631, 0.7485, 0.676], ["I", "8c", 0.1828, 0.0748, 0.247], ["I", "8c", 0.2471, 0.6812, 0.9296]]}}, "measured": ["Measured at an unlisted temperature: a = 12.654 Å, b = 12.890 Å and c = 12.725 Å (Rebbah et al., Acta Crystallographica B, 1980; COD 1001135). The relaxed volume is 5.7% smaller. In the measured cell, the relaxed fractional coordinates put every atom within 0.10 Å of its measured place."], "notes_on_the_results": {"notes": ["Relaxed Cd₄P₂I₃: space group Pbca, 72 atoms in the primitive cell, 27.19 Å³ per atom, 6.05 g/cm³", "Neighbours: Cd1 has 2 P at 2.45 Å (166° apart) and 4 I at 3.15 to 3.48 Å [1 more I at 3.83 Å]. Cd2 has 2 P at 2.47 and 2.48 Å (154° apart) and 3 I (1 at 2.99, 1 at 3.03 and 1 at 3.40 Å) [1 more I at 3.88 Å]. Cd3 has 2 P at 2.59 and 2.62 Å, 2 I at 2.80 and 2.83 Å and 2 Cd at 2.96 and 3.36 Å [CdP₂I₂ tetrahedron, angles 94 to 117°]. Cd4 has 2 P at 2.48 and 2.51 Å (145° apart), 3 I (1 at 2.91, 1 at 2.98 and 1 at 3.55 Å) and 1 Cd at 3.36 Å [1 more P at 3.63 Å]. P1 has 1 P at 2.17 Å and 3 Cd (1 at 2.45, 1 at 2.47 and 1 at 2.48 Å). P2 has 5 Cd at 2.45 to 2.62 Å. I1 has 4 Cd at 2.91 to 3.48 Å. I2 has 4 Cd at 2.80 to 3.40 Å. I3 has 4 Cd (3 at 2.83 to 3.15 and 1 at 3.55 Å).", "Formation energy: −0.309 eV per atom, from hcp Cd (space group P6_3/mmc), black P (space group Cmce; measured enthalpies usually start from red P or else from white P, which lies higher) and solid I₂ (space group Cmce).", "Magnetism: no moments survive from a start with parallel spins.", "Band gap (LDA): 1.55 eV, indirect, from a point near k = (0.33, 0, 0.5) to Γ. The least direct gap is 1.57 eV, at Γ. Spin–orbit coupling, which is left out, may narrow this gap. In our tests on 207 iodides, pooled over methods from PBE and r²SCAN to hybrids and G₀W₀, it took 0.2 eV off the gap in the median, and up to 0.5. Here k is in the reciprocal axes of the conventional cell."]}, "run_times": {"this_calculation": ["The learned potential PET-MAD, first guess at the structure, which DFT may not use (72 atoms): 16 s on 4 vCPUs (AMD EPYC).", "LDA single point, 2 runs (72 atoms): 66 s (8 k-points, spin-polarised) and 79 s (3×3×3 k-mesh) on 16 vCPUs.", "LDA relaxation (72 atoms, 8 k-points, 8 steps): 90 s on 16 vCPUs (AMD EPYC).", "LDA single point with band energies, 5 runs (72 atoms, 8 k-points): from 60 s (bands at 6 k-points) to 3.2 min (bands at 40 k-points) on 16 vCPUs, summing to 8.4 min.", "Together these used 3.3 vCPU-hours."]}}